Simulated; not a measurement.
{"kind": "the pinning of a ferroelectric domain wall by a point defect", "material": "Hf₀.₅Zr₀.₅O₂ (ordered, in planes that alternate along c)", "phase": "the polar orthorhombic phase (Pca2₁), with its long axis a, its polar and spacer layers of oxygen stacked along b, and its polar axis c. Its non-polar parent is taken as the cubic fluorite", "condition": "on its own relaxed lattice", "wall": "180° wall on (010), with the tetragonal pattern reversed and the polar layers in register, which is locally Pbca", "domains": "B is A under the operation (a,b,−c) about a cation's site of the cubic fluorite. The tetragonal pattern is the oxygen columns' alternating shift along a.", "route": "As the wall moves, the threefold oxygens pass through the cations' plane, into the next tetrahedron along c. A layer that is half switched shears towards the monoclinic phase, and isn't counted as a form of this wall.", "defect": "an interstitial O, with a charge of −2", "site": "at (0, 0, 0.5) of the non-polar parent's cell", "method": "Plane-wave PAW DFT at 0 K, with no applied field and no zero-point energy, in our DFT code, whose builds are named with the runs below. The main method is r²SCAN+rVV10, on whose forces the structures were relaxed. The periodic cell has 168 sites and two walls, and is 35 Å long. Its vectors are held at the clean cell's, midway through a step. The defect repeats every 7.3 Å along the wall, one to 53 Å², and every energy is for that area. A uniform background balances its charge, with no correction. Its images make a charged sheet, whose field can attract a wall that is more polarisable than a domain. One wall was put at 4 places, 5.0 Å apart. At each, the defect began on its own site, wherever the switching had carried that, and its diffusion wasn't searched. Deep in a domain the defect lies 11.3 Å or more from either wall. Each time DFT relaxed it, the learned potential PET-MAD then relaxed 11 shaken copies, and DFT tried the lowest other forms that it found, and those from the wall's other places, if any. PET-MAD also relaxed up to 16 starts each time with one nearby oxygen moved by about 1 Å. DFT tried up to three low forms from those, and any like forms from the other places, short of a hop, which lowered none of the structures. A wall's stated distance leaves out any slide or lean of under a fifth of a step. At its lowest place, the host's moves and any empty site count from a clean cell whose wall lies only about there, which can shift them by 0.1 Å or more. A climbing elastic band joins each place to the next. It began on the clean wall's path, and on another too where PET-MAD found a lower one from other orders of the moving rows. The values in r²SCAN, PBEsol, LDA and HSE06 are single points on the main method's structures, stretched to each one's own lattice, which tend to agree better than separate relaxations would. Our DFT code's energies are on a shifted 2×2×1 k-mesh, at a cutoff of 540 eV (510 in HSE06). Its search for lower electronic states was on for each of those points, which were closed shells, without spin.", "numerical_checks": "For 55 cases in AlN, GaN and ZnO, a cell of 1.5 or 2 times the area, with longer columns, changed 54 bindings by 0.012 eV on average (7% of their mean size, and 0.15 eV at most, though some under 0.04 eV rose by half or more), and one by 0.22 eV, or 46% (GaN's N vacancy with a charge of +3, which took another form in the wider cell). But the barrier through the defect, less the clean wall's, fell in 46 of the 47 that have one, on average by about 100% of its mean size, and in nine enough to change its sign. For three defects in PbTiO₃, at 2.25 times the area, those two changes were 27% and 87%. For six at HfO₂'s Pbca wall, at twice the area, they were 7% and 104%, and for a charged vacancy the second changed sign. At another of HfO₂'s (010) walls three bindings fell by 8 to 38%, most for a charged vacancy that had held the wall partway through a step. So barriers, and such bindings, hold only for the cell that is named. Other walls of fluorites, and the niobates, hadn't been compared so. In 16 cases VASP's bindings on the same structures differed by 4% on average. Three times as many shaken copies changed none of 15 defects in AlN, HfO₂ and PbTiO₃ by over 1 meV, but shakes can miss a lower form altogether. Only fluorites can have had such starts, and the method says if they did. ", "series": ["The 180° wall on (010), with the tetragonal pattern reversed and the polar layers in register, which is locally Pbca, moving so that the threefold oxygens pass through the cations' plane, into the next tetrahedron along c, in Hf₀.₅Zr₀.₅O₂ (ordered, in planes that alternate along c), on its own relaxed lattice, with a defect at (0, 0, 0.5) of the non-polar parent's cell, in a supercell of 168 sites, changing the defect", "The 180° wall on (010), with the tetragonal pattern reversed and the polar layers in register, which is locally Pbca, moving so that the threefold oxygens pass through the cations' plane, into the next tetrahedron along c, with an interstitial O, with a charge of −2, at (0, 0, 0.5) of the non-polar parent's cell, in a supercell of 168 sites, changing the crystal"], "lab_check": "No measured wall energy, barrier or binding energy was found for HfO₂ or ZrO₂, so these values are unchecked. Of the first twelve 180° walls calculated in Hf₀.₅Zr₀.₅O₂, the main method's lowest is the one that is locally Pbca, which is the one that has been imaged (PMC8814215). That is a weak test, since earlier calculations agree. A preprint's line scans find more La at two of HfO₂'s walls than in the domains (arXiv:2603.15041), and our mark, set beforehand, was that La paired with a vacancy binds by over 0.05 eV at more than half of the walls. It does so at four of the six that were calculated, one of them by only 0.07 eV, and the other two give no binding, since the vacancy hops. That too is weak, as it tests only a sign, and our rule for telling a hop was settled after those runs.", "doubts": ["Some of these results are doubtful; see the notes after them."], "frame": "The wall lies in the xy plane, with the domain A above it and B below, and a step moves it upwards, so that B grows. From the non-polar parent, A's cations are shifted against its anions towards +x, and B's towards −x, and at a 90° wall both towards +z as well. A row is a line of atoms along x.", "meanings": "The binding energy is how far the lowest of the wall's places lies below the defect deep in the domain that it prefers. It's about zero or negative for a defect that repels the wall. The highest climb is the largest rise from any place to a later one as the wall passes, where steps beyond those calculated are taken to have the clean barrier.", "binding_energy_eV": {"r²SCAN+rVV10": 0.022, "r²SCAN": 0.022, "PBEsol": 0.02, "LDA": 0.019, "HSE06": 0.027}, "energy_deep_in_B_less_that_deep_in_A_eV": {"r²SCAN+rVV10": 0.0, "r²SCAN": 0.0, "PBEsol": 0.0, "LDA": 0.001, "HSE06": 0.001}, "clean_wall's_barrier_eV": {"r²SCAN+rVV10": 0.743, "r²SCAN": 0.774, "PBEsol": 0.729, "LDA": 0.766, "HSE06": 0.849}, "highest_climb_to_pass_the_defect_upwards_and_downwards_eV": {"r²SCAN+rVV10": [0.96, 0.973], "r²SCAN": [0.961, 0.974], "PBEsol": [0.921, 0.934], "LDA": [0.98, 0.993], "HSE06": [1.033, 1.028]}, "in_r²SCAN+rVV10": {"clean_wall_energy_mJ_per_m2": -31, "single_domain": {"lattice_Å": {"a": 5.251, "b": 5.039, "c": 5.063}, "change_of_polarisation_as_the_wall_passes_by_Berry_phases_µC_per_cm2": 134.4}, "deep_in_A": {"an interstitial O": {"distances_to_the_nearest_counter_ions_Å": [2.02, 2.05, 2.17, 3.3], "Bader_charge": -1.31}, "furthest_move_of_a_host_atom": "O, by 1.21 Å"}, "deep_in_B": {"an interstitial O": {"distances_to_the_nearest_counter_ions_Å": [2.02, 2.05, 2.17, 3.3], "Bader_charge": -1.31}, "furthest_move_of_a_host_atom": "O, by 1.21 Å"}, "at_the_lowest_of_the_wall's_places": {"an interstitial O": {"distances_to_the_nearest_counter_ions_Å": [2.02, 2.05, 2.17, 3.29], "Bader_charge": -1.31}, "furthest_move_of_a_host_atom": "O, by 1.21 Å"}}, "from_the_last_filled_level_to_the_first_empty_one_on_the_k-mesh_deep_in_A_deep_in_B_and_at_the_lowest_place_eV": {"about": "The charged sheet bends the bands across this cell, which can narrow these by 1 eV or more, and in a squat cell its images can widen them. So they're neither the crystal's gap nor a lone defect's level.", "r²SCAN+rVV10": [3.44, 3.45, 3.43], "HSE06": [4.43, 4.44, 4.42], "with_the_walls_and_no_defect": {"r²SCAN+rVV10": 4.6, "HSE06": 5.72}}, "structure_in_r²SCAN+rVV10": {"about": "The atoms within 3.9 Å of the defect at the lowest of the wall's places, in Å from it.", "atoms": ["O 0.000 0.000 0.000", "Zr -1.012 -0.335 -1.717", "Hf 1.855 -0.237 0.840", "Zr -0.621 1.918 0.809", "O -2.110 1.008 -0.415", "O 1.827 1.719 0.133", "O 0.461 0.981 2.371", "O 0.423 -1.725 1.914", "O 2.274 -1.178 -0.903", "O -1.423 -2.170 -0.930", "O 0.422 0.871 -2.766", "O -0.400 2.724 -1.046", "O -2.098 0.995 2.176", "O -2.158 -1.492 1.816", "Zr -0.818 -0.504 3.148", "Zr -0.997 -3.068 0.843", "O 0.807 -3.375 -0.066", "O 0.442 -1.704 -2.997", "Hf 1.676 2.532 -1.749", "Hf -3.548 0.032 0.830", "O -2.142 1.050 -2.919", "Hf 1.750 -2.930 -1.769", "O 2.982 -1.676 1.851"]}, "notes_on_the_results": {"doubts": ["Deep in A the defect shifted 1 of the rows beside it by over a third of a reversal.", "Deep in B the defect shifted 1 of the rows beside it by over a third of a reversal.", "In 1 of the 6 relaxed structures, which are marked below, a host atom lies over 1 Å from its place in the clean cell, so the defect has changed its form there. Any value that rests on them includes that change, which in so narrow a cell can take in a whole layer of oxygen. Such a layer can be half reversed, so the wall's stated distances are then only nominal, a lower form at one place may have been refused as another's, and one step's barrier isn't like for like with other defects'.", "The extra oxygen is just like the host's, and can hold its own layer partly reversed. So two neighbouring places below can be the same wall with that oxygen moved sideways, and no one barrier is given for a step through the defect."]}, "run_times": ["r²SCAN+rVV10 relaxation of the unit cell in our DFT code, with starts or steps proposed by the learned potential PET-MAD, and its Berry phases (12 atoms): 55 s on 8 vCPUs (AMD EPYC).", "r²SCAN+rVV10 relaxations and elastic bands of a clean wall in our DFT code, with starts or steps proposed by the learned potential PET-MAD (84 atoms): 2,424 s on 8 vCPUs (AMD EPYC).", "r²SCAN+rVV10 single points in our DFT code, with a search for lower electronic states (84 atoms): 437 s on 8 vCPUs (AMD EPYC).", "r²SCAN+rVV10 relaxations and elastic bands of the clean wall in the defect's cell, in our DFT code, with starts or steps proposed by the learned potential PET-MAD (168 atoms): 2,375 s on 16 vCPUs (AMD EPYC).", "r²SCAN+rVV10 relaxations of the defect with the wall at one place, in our DFT code, with starts or steps proposed by the learned potential PET-MAD, 6 runs (169 atoms): 282 to 1,353 s each on 16 vCPUs (AMD EPYC 9755, AMD EPYC 9R45, Intel Xeon, Intel Xeon 6975P-C).", "r²SCAN+rVV10 relaxations in our DFT code, where the defect's forms at the wall's places differed, from each other's, 2 runs (169 atoms): 396 to 570 s each on 16 vCPUs (AMD EPYC).", "a search by the learned potential PET-MAD for forms of the defect with one anion moved far, and r²SCAN+rVV10 relaxations in our DFT code of any low ones, 6 runs: 138 to 249 s each on 16 vCPUs (AMD EPYC, Intel Xeon).", "r²SCAN+rVV10 elastic bands of one step of the wall, in our DFT code, with starts or steps proposed by the learned potential PET-MAD, 3 runs (169 atoms): 1,131 to 3,206 s each on 16 vCPUs (Intel Xeon).", "r²SCAN+rVV10 single points in our DFT code, with a search for lower electronic states, 2 runs (168 to 169 atoms): 890 to 1,259 s each on 16 vCPUs (AMD EPYC, Intel Xeon).", "r²SCAN relaxation of the unit cell in our DFT code, with starts or steps proposed by the learned potential PET-MAD, and its Berry phases (12 atoms): 61 s on 8 vCPUs (AMD EPYC).", "r²SCAN single points in our DFT code, with a search for lower electronic states, 2 runs (168 to 169 atoms): 510 to 4,669 s each on 16 vCPUs (AMD EPYC, Intel Xeon).", "PBEsol relaxation of the unit cell in our DFT code, with starts or steps proposed by the learned potential PET-MAD, and its Berry phases (12 atoms): 62 s on 8 vCPUs (AMD EPYC).", "PBEsol single points in our DFT code, with a search for lower electronic states, 2 runs (168 to 169 atoms): 117 to 324 s each on 16 vCPUs (AMD EPYC).", "LDA relaxation of the unit cell in our DFT code, with starts or steps proposed by the learned potential PET-MAD, and its Berry phases (12 atoms): 55 s on 8 vCPUs (AMD EPYC).", "LDA single points in our DFT code, with a search for lower electronic states, 2 runs (168 to 169 atoms): 130 to 277 s each on 16 vCPUs (AMD EPYC).", "HSE06 relaxation of the unit cell in our DFT code, with starts or steps proposed by the learned potential PET-MAD (12 atoms): 60 s on 8 vCPUs (AMD EPYC).", "HSE06 single points in our DFT code, with a search for lower electronic states (168 atoms): 93 s on one H200.", "HSE06 single points in our DFT code, with a search for lower electronic states (169 atoms): 12,807 s on 16 vCPUs (Intel Xeon)."]}